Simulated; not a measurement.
{"film": "Co", "face": "Co(0001)", "precursor": "Co(acac)3", "co_reactants": ["NH3"], "abbreviations": {"Hacac": "acetylacetone (enol), C5H8O2", "acac": "acetylacetonate, C5H7O2"}, "about": "A calculated cycle of thermal atomic layer deposition (ALD), in growth on one face of the film itself, so it says nothing of nucleation on another material. Its values are calculated, and use a measurement only where they say so. The precursor and the process may never have been tried, and volatility wasn't calculated. * marks an adsorbed species, (g) a gas and (s) a solid. Formulas show which atoms are joined, and no multiple bonds.", "caveat": "In rev-vdW-DF2's tests of this slab with Cl, CO and an adatom, a finer k-mesh than the energies' moved an energy of adsorption by up to 0.02 eV (1.2%), a wider cell (where the site was the same) by 0.01 eV (0.7%), and more held layers by 0.02 eV (0.9%), where the percentages are of those energies' mean size. r²SCAN+rVV10 makes the clean slab a stronger magnet than rev-vdW-DF2 does (1.80 μB an atom against 1.67), and can stand apart on it: counted from CH₄ and H₂, it puts a C atom 0.67 eV higher, against at most 0.13 on the pure metals without spin.", "series": ["Thermal ALD on Co(0001) with NH3, in which the metal's precursor changes", "Thermal ALD on Co(0001) from Co(acac)3, in which the co-reactant changes", "Thermal ALD from Co(acac)3 and NH3, in which the film or its face changes"], "conditions": "Co(acac)3 at 10 Pa for 2 s, then NH3 at 100 Pa for 10 s, each followed by 5 s in vacuum.", "method": {"slab": "The slab was cut from the crystal at rev-vdW-DF2's lattice (a = 2.478, c = 4.003 Å), and is 6.0 Å thick, with its lowest 50% of atoms held. It's a magnet in rev-vdW-DF2, with up to 1.7 μB on an atom, and the learned potentials that proposed its structures take no spin.", "dft": "Plane-wave PAW DFT in our DFT code. Each adsorbed fragment and each step was calculated alone on a slab about 11 to 14 Å wide. Learned potentials proposed poses and paths, and rev-vdW-DF2 gave the structures and the adsorbates' harmonic vibrations. r²SCAN+rVV10, optB88-vdW and RPBE are single points on those. optB88-vdW is close kin to rev-vdW-DF2, so their agreement shows little. RPBE has no dispersion, and can leave a molecule unbound on those structures, which acts as a false barrier to its landing, so its kinetics means little for bulky precursors.", "network": "The steps were listed by rule: the loss of each ligand, the scissions of small fragments, chosen transfers of H and of ligands, and the ways to volatile products. A step outside that list may be faster. A metal complex or silane that any of our cycles doses is taken only in the pose in which it lands, even where a step makes it on the face. Some have a form that is lower by 0.2 to about 2 eV, so such a step can be far too slow. A larger ligand breaks down only by the one or two routes that a rough search with the learned potential PET-MAD found easiest, and takes H in one order. That choice matters: for one Ru precursor, adding other cycles' carbon fragments cut the growth 7 to 600 times, and the precursor's own deposition thousands of times.", "rates": "Harmonic transition-state theory, on the adsorbates' own modes less a saddle's lowest, with those under 50 cm⁻¹ raised to that, and ideal gases with their full entropy. There's no tunnelling, and equivalent paths count once. Diffusion and a molecule's landing in its adsorbed state are assumed to have no barrier. An atom joins or leaves a solid, with no barrier, as a bare adatom. On a flat face a lone one usually lies well above the solid, so the last ligand may leave more easily at a real step or island. A metal atom can also do so with one of the face's O, as at a kink, and in a further run with one halogen. Either can give etching, which may or may not be real. Where DFT's layers of a compound film's own elements, or of Al or Zn, gather into islands, atoms also pass straight between those and the solids, which can speed etching as well as growth, though a step's values are a lone adatom's. Other atoms first have to leave theirs.", "simulation": "Our own mean-field rate equations, with 15 sites a nm² and nothing fitted to measurements, ran from the clean face for up to 100 cycles. Residues can go on building up for thousands, so even a growth that isn't marked as still changing may later fall, or stop. By-products never return, one with a metal, Si or B but no C or H leaves no faster than its vapour pressure in that functional allows (where it isn't also a reactant, and the calculated solids and 100 Pa of O2 can make it up; RPBE's is often many powers of ten above the others', and can give false etching), and the face keeps its structure. In a cycle, residues stay on top and block the face, and a solid that their chemical potentials favour is only noted. The precursor was also run by itself, on the steps that all its cycles on this face share, and once more with its metal's carbides, nitrides, oxides and phosphides free to grow and one atomic layer of the film within reach. Any carbon of its own can also become graphite, with no barrier, in a third such run, and in no other. In those three its own O, and its N except on a nitride, are crowded as its other fragments are. No other solid has a surface of its own, so the model can miss the growth of an oxide that ends a real window. The cycles ended sooner only where they repeated exactly, or were very slow to integrate. Any others are marked as still changing if their deposit varied by over 5% plus 0.005 atoms a nm² in the last 30, unless they swing. A swing's mean can depend on the time steps. Bare foreign adatoms that are under 1e-20 a site name no solid, unless the face also holds islands of them, or bare carbon chains.", "crowding": "A fragment's binding weakens as in DFT's layers of it, or of one with the same two or more atoms other than H, and steeply beyond the densest, which a small cell can make too sharp for a large ligand. Any other, and NH3, is raised by the layer's spreading pressure times its van der Waals footprint, and if it's volatile by at most its binding. Any attraction in DFT's layers is left out, unless single atoms gather into islands. A gas with a calculated vapour pressure counts as volatile above 1e-4 Pa, a sharp switch that can itself start or stop the growth. Only this cycle's own layers lend their curves, so another cycle on this face may crowd the same fragment differently. A molecule that may lie on top of the layer takes almost no room, so one that evaporates slowly can pile up past a layer. A metal complex's saddle is raised as its reactants are, and any other by the mean of its two sides. There are no hydrogen bonds between unlike species, so NH3 and H2O are hindered too much. In 5678 of our rev-vdW-DF2 calculations of a fragment or a saddle in a layer of another, made after this rule was chosen, the mean rise was 0.52 eV, and 0.80 eV by this rule, whose mean error was 0.50 eV (77% of the rises' mean size). 40% of those layers were of O, CO, Cl or F, and 75% on pure metals. A full layer can jam, since a step's products need their whole size in it, which can give a false lack of growth. Growth can be very sensitive to those sizes: making one residue 7% smaller cut one cycle's a hundredfold, and giving fragments that differ only in H their own sizes, in place of one, moved some onsets by over 200 K, in several functionals alike. The model also assumes that H crowds only H, that bare metal atoms crowd only each other, that a co-reactant's own O, N, halogen, Si, B, Al or Zn species crowd only each other (but for O beside a halide or oxide precursor), and that all the rest crowd each other. In DFT's layers those groups do crowd each other. The assumption stands in for a real layer's defects and for reactions on top of it, so the groups' amounts can add up to more than a real face holds. One further run has a single group. Where a layer was calculated in two cells, and its lone fragment binds more strongly in the wider one than in the narrower, that gain is left out, as is any smaller repulsion."}, "checks_against_measurements": ["This model missed our pass mark against published processes (70% of each outcome right, and temperatures within 50 K, better than guessing their median and 75% in order). So did an earlier version, whose cases guided its changes. It ran at its own doses, on flat faces, and is fitted to no case, but wasn't built blind to any. Growth counted, self-limited or not, at any temperature that the paper tried, unless one foreign solid stayed favoured. The figures are rev-vdW-DF2's. Its new cases are too few for a pass. Of 6 processes that grew the metal, it grew it in 3, but all of those are just old cases with one more dose. In 6 that grew an oxide or a nitride, it grew no metal, but nothing else either. For 7 precursors, its temperatures of decomposition were a mean 219 K from the published ones (42% of the absolute temperature; +162 K with its sign), or 120 K (23%; +40 K) if their carbon can become graphite, against 85 K for guessing their median. Many of the published ones are only upper bounds, and one is disputed. On the old cases, which are no test of the changes, it grew the metal in 19 of the 24 that did (RPBE in 4, and rev-vdW-DF2 in 2 if every adsorbate crowds every other), and wrongly in 3 of the 11 that didn't. It was off by 78 K (16%; +58 K) in 18 lowest reported temperatures of growth, against 47 K for guessing, and by 267 K (50%; +255 K) in 8 of decomposition, or 126 K (24%; +37 K) with graphite, against 86 K. Temperatures outside 50 to 650 °C count as those ends, and without graphite 9 of the 15 precursors didn't decompose below 650 °C. Most of the processes that grew the metal burn the ligands of Ru, Rh or Ir, and none confirms the model's growth from a chloride, or of a silicide or an aluminide.", "The model also missed our pass mark on published processes for Co, Cu, Ni, Pt, W and four nitrides, with no silicide or aluminide among them. They were listed beforehand, but the model was then changed after runs on closely related cycles, and a few weren't calculated. In rev-vdW-DF2 it grew the metal in 13 of 15 that did (7 if every adsorbate crowds every other, and 4 in RPBE), though two of those were only a Cu precursor's own decomposition. The count stayed at 13 until more of nitrogen's steps were added, which made it 14, but that came after these results had been seen, so the gain is no test. It grew the metal in just 2 of 12 more that had been set aside as poorer tests. It grew a conducting nitride in 2 of 10 that did, and only from 450 °C. Of 28 that gave an oxide, another nitride or nothing, it wrongly grew the conductor in 11 (4 with that crowding), and nothing in 14. With O₂ or O₃ as the only co-reactant, all 12 processes of Co, Cu, Ni and W really gave oxides, but it gave the metal in 7. It was off by a mean 122 K (23% of the absolute temperature; +89 K with its sign) in 11 lowest reported temperatures of growth, most of all on the nitrides, against 79 K for guessing their median. In 11 temperatures of decomposition, many only bounds and none on Cu or Ni, it was off by 264 K (51%; +264 K), or 135 K (26%; +84 K) with graphite, against 66 K. Those figures count as 650 °C the 2 that didn't grow below that, and the 7 that didn't decompose (1 with graphite).", "Against the tabulated enthalpies of 26 whole reactions of 12 precursors (halides, carbonyls and RuO₄), for each molecule of precursor, the mean absolute error was 1.57 eV (47% of the mean size) in rev-vdW-DF2, 1.59 (47%) in r²SCAN+rVV10, 1.94 (57%) in optB88-vdW and 1.76 (52%) in RPBE. Every one was too far uphill in every method, so the methods' spread doesn't show this error. VASP repeated three of them in all but RPBE, and was a further 0.05 to 0.36 eV uphill (2% to 13% of the error). In rev-vdW-DF2, 93 differences between them of over 0.3 eV (5.1 on average) were 15% off, and 95% had the right sign. So rev-vdW-DF2 missed our pass mark (0.5 eV and 15%). For 3 that burn two precursors' ligands, the mean absolute error was 5.53 eV (8.9% of the mean size) in rev-vdW-DF2, 4.46 (7.1%) in r²SCAN+rVV10, 5.67 (9.1%) in optB88-vdW and 4.88 (7.8%) in RPBE. So rev-vdW-DF2 missed our pass mark (the same).", "Against 15 barriers of small molecules on Ru, Rh, Ir and NiAl, derived from measurements (three are those of functionals that match molecular beams, one of them RPBE), the mean absolute error was 0.41 eV (46% of the mean size) in rev-vdW-DF2, 0.50 (55%) in r²SCAN+rVV10, 0.35 (39%) in optB88-vdW and 0.16 (18%) in RPBE. On average rev-vdW-DF2 put the 7 from the gas 0.56 eV (77%) too low, the 5 splittings on the surface 0.29 eV (31%) too low and the 3 recombinations 0.28 eV (22%) too high. In rev-vdW-DF2, 29 differences between them of over 0.2 eV (0.87 on average) were 58% off, and 86% had the right sign. So rev-vdW-DF2 missed our pass mark (0.2 eV and 25%, with differences under 50% off and 85% right in sign). RPBE met it. Trends between faces are barely tested. No measured case had a halogen, a precursor or a large ligand, or was on Mo or a silicide.", "Against 9 binding energies of H, O and small molecules on Ru, Rh and Ir, derived from measurements, the mean absolute error was 0.33 eV (29% of the mean size) in rev-vdW-DF2, 0.49 (43%) in r²SCAN+rVV10, 0.33 (29%) in optB88-vdW and 0.29 (25%) in RPBE. In rev-vdW-DF2, all of them were too strong. RPBE's error is mostly that of NH₃ and two alkanes, which it binds too weakly or not at all. In rev-vdW-DF2, 7 differences between them of over 0.2 eV (0.61 on average) were 25% off, and 100% had the right sign. So rev-vdW-DF2 missed our pass mark (0.2 eV and 25%, with differences under 50% off and 85% right in sign). Trends between faces are barely tested. No measured case had a halogen, a precursor or a large ligand, or was on Mo or a compound."], "this_network": {"fragments": 73, "steps": {"with a saddle": 102, "with no saddle on their lowest proposed path": 4, "with an estimated top": 6}, "layers": 17}, "how_steps_are_given": "Each functional's list is the reaction energy and the barrier (electronic, in eV), and log10 of the rate constant per second at 200, 300 and 400 °C. All are for the bare face, and count from reactants that lie apart, so crowding changes them. A rate is the constant times each reactant's coverage, and a landing's is for one site at its dose's pressure. The bonds and the prefactor are rev-vdW-DF2's, and the prefactor goes with the electronic barrier at 300 °C. The lists of fastest steps rank only scissions, chosen transfers and desorption, and not additions or most other reverse steps, which may be faster.", "cycle": {"simulation": "rev-vdW-DF2's at 375 °C", "outcome": "self-limited growth", "its last cycle's balance for each Co atom, to two figures, without traces but with side reactions, which an endless supply of gas can make huge": "Co(acac)3(g) + 19 NH3(g) → Co(s) + 9 HCN(g) + 5.9 CO(g) + 34 H2(g) + 4.8 N2(g)", "route": "One closed route along that cycle's net flows, for one unit of Co. Others run beside it, so its net reaction needn't be the balance.", "net": {"reaction": "Co(acac)3(g) + 9 NH3(g) → Co(s) + 9 HCN(g) + 6 CO(g) + 39/2 H2(g)", "electronic energy, and free energy at 200, 300 and 400 °C with each gas at 1 bar, in eV": {"rev-vdW-DF2": [29.44, 8.32, 4.94, 1.51], "r²SCAN+rVV10": [33.01, 11.89, 8.5, 5.08], "optB88-vdW": [28.35, 7.23, 3.85, 0.42], "RPBE": [25.97, 4.85, 1.47, -1.95]}, "agreement": "The functionals agree on the sign at 300 °C, where they differ by up to 7.03 eV, or 150% of its mean size.", "by_other_methods": {"about": "Enthalpy at 298 K, partly from measurement. The gases and the solid's free atoms are in each method, in Gaussians, with rev-vdW-DF2's vibrations. The atoms condense by their elements' measured enthalpies of sublimation (CRC Handbook, 2000), and a compound forms from its elements in rev-vdW-DF2. It has no spin–orbit coupling, whose lowering of a heavy atom would put deposition further downhill. No rate or simulation uses it. Against the tabulated enthalpies of 12 reductions of gaseous halides and oxides by H₂, the mean absolute error was 0.46 eV (20% of the mean size) in ωB97M-V, 0.55 (23%) in ωB97M(2) and 0.35 (15%) in CCSD(T). So ωB97M-V missed our pass mark (0.5 eV and 15%). On the 26 reactions by which the slabs' methods were checked, the mean absolute error was 0.72 eV (21% of the mean size) in ωB97M-V, 0.85 (25%) in ωB97M(2) and 0.32 (9.4%) in CCSD(T). On the 3 that burn ligands, the mean absolute error was 1.68 eV (2.7% of the mean size) in ωB97M-V, 1.68 (2.7%) in ωB97M(2) and 0.32 (2.1%) in CCSD(T) (on the 1 that gave a value). No scored case had Rh or Ir. The double hybrid ωB97M(2) can break down on Ni and Co complexes: it gives 4.0 eV for Ni(CO)4 → Ni + 4 CO, over twice CCSD(T)'s 1.9. No scored case had Co.", "enthalpy_at_25_°C_eV": {"ωB97M-V": 23.08, "ωB97M(2)": 22.95}}}, "doses": [{"dose": "Co(acac)3", "sum": "Co(acac)3(g) → Co(s) + 6 CO(g) + 21/2 H2(g) + 9 C*", "steps": [{"step": "Co(acac)3(g) → Co(acac)3*", "rev-vdW-DF2": [-2.61, 0.0, 3.6, 3.6, 3.6], "r²SCAN+rVV10": [-3.41, 0.0, 3.6, 3.6, 3.6], "optB88-vdW": [-2.55, 0.0, 3.6, 3.6, 3.6], "RPBE": [1.96, 1.96, -24.6, -21.2, -18.7]}, {"step": "Co(acac)3* → Co(acac)2* + acac*", "note": "Its lowest proposed path only rose, with no saddle, so the barrier is a lower bound for that path.", "rev-vdW-DF2": [-0.54, 0.28, 9.9, 10.4, 10.7], "r²SCAN+rVV10": [-0.17, 0.4, 8.6, 9.3, 9.8], "optB88-vdW": [-0.4, 0.27, 10.0, 10.5, 10.8], "RPBE": [-0.06, 0.15, 11.2, 11.5, 11.7], "log10_prefactor": 12.8}, {"step": "Co(acac)2* → Co(CH3C(O)CHC(CH2)O)(acac)* + H*", "rev-vdW-DF2": [-0.37, 0.32, 10.5, 10.9, 11.2], "r²SCAN+rVV10": [-0.37, 0.38, 9.9, 10.4, 10.7], "optB88-vdW": [-0.29, 0.43, 9.4, 10.0, 10.4], "RPBE": [-0.11, 0.6, 7.6, 8.5, 9.1], "bonds_at_the_saddle": "C–H 1.46 Å", "log10_prefactor": 13.7}, {"step": "Co(CH3C(O)CHC(CH2)O)(acac)* → Co(acac)* + CH3C(O)CHC(CH2)O*", "note": "Its lowest proposed path only rose, with no saddle, so the barrier is a lower bound for that path.", "rev-vdW-DF2": [0.42, 0.75, 6.0, 7.2, 8.1], "r²SCAN+rVV10": [0.27, 0.29, 10.9, 11.3, 11.6], "optB88-vdW": [0.57, 0.84, 5.0, 6.5, 7.5], "RPBE": [0.26, 0.73, 6.1, 7.4, 8.2], "log10_prefactor": 13.8}, {"step": "Co(acac)* → Co(CH3C(O)CHC(CH2)O)* + H*", "rev-vdW-DF2": [-0.4, 0.44, 9.1, 9.8, 10.3], "r²SCAN+rVV10": [-0.47, 0.38, 9.8, 10.4, 10.8], "optB88-vdW": [-0.26, 0.45, 9.0, 9.7, 10.2], "RPBE": [-0.11, 0.32, 10.4, 10.9, 11.2], "bonds_at_the_saddle": "C–H 1.44 Å", "log10_prefactor": 13.7}, {"step": "Co(CH3C(O)CHC(CH2)O)* → Co* + CH3C(O)CHC(CH2)O*", "rev-vdW-DF2": [0.38, 0.68, 4.9, 6.2, 7.1], "r²SCAN+rVV10": [0.38, 0.38, 8.3, 9.0, 9.5], "optB88-vdW": [0.34, 0.62, 5.5, 6.7, 7.5], "RPBE": [0.35, 0.68, 4.8, 6.1, 7.0], "bonds_at_the_saddle": "Co–O 2.65 Å", "log10_prefactor": 12.1}, {"step": "acac* → CH3C(O)CHC(CH2)O* + H*", "rev-vdW-DF2": [-0.12, 0.85, 5.8, 7.1, 8.1], "r²SCAN+rVV10": [-0.06, 0.93, 4.9, 6.4, 7.5], "optB88-vdW": [0.0, 0.94, 4.8, 6.3, 7.4], "RPBE": [0.15, 1.02, 3.9, 5.6, 6.8], "bonds_at_the_saddle": "C–H 1.54 Å", "log10_prefactor": 14.6}, {"step": "CH3C(O)CHC(CH2)O* → CH2C(O)CHC(CH2)O* + H*", "times": "3", "rev-vdW-DF2": [-0.13, 0.78, 6.0, 7.2, 8.1], "r²SCAN+rVV10": [-0.29, 0.96, 4.1, 5.7, 6.8], "optB88-vdW": [-0.01, 0.84, 5.4, 6.7, 7.7], "RPBE": [0.14, 0.9, 4.7, 6.2, 7.2], "bonds_at_the_saddle": "C–H 1.51 Å", "log10_prefactor": 14.1}, {"step": "CH2C(O)CHC(CH2)O* → CH2C(O)CHC(CH)O* + H*", "times": "3", "rev-vdW-DF2": [0.21, 0.79, 6.2, 7.5, 8.4], "r²SCAN+rVV10": [0.13, 0.98, 4.2, 5.8, 7.0], "optB88-vdW": [0.27, 0.86, 5.5, 6.9, 7.8], "RPBE": [0.32, 0.91, 4.9, 6.4, 7.5], "bonds_at_the_saddle": "C–H 1.76 Å", "log10_prefactor": 14.5}, {"step": "CH2C(O)CHC(CH)O* → CH2C(O)CHC(C)O* + H*", "times": "3", "rev-vdW-DF2": [0.07, 0.61, 7.7, 8.7, 9.4], "r²SCAN+rVV10": [0.25, 0.79, 5.8, 7.1, 8.0], "optB88-vdW": [0.12, 0.66, 7.1, 8.2, 9.0], "RPBE": [0.15, 0.7, 6.7, 7.8, 8.7], "bonds_at_the_saddle": "C–H 1.65 Å", "log10_prefactor": 14.0}, {"step": "CH2C(O)CHC(C)O* → CC(O)CHCO* + CH2*", "times": "3", "rev-vdW-DF2": [0.73, 0.98, 3.9, 5.6, 6.8], "r²SCAN+rVV10": [1.36, 1.36, -0.2, 2.2, 3.9], "optB88-vdW": [0.77, 1.02, 3.5, 5.2, 6.5], "RPBE": [0.57, 1.0, 3.7, 5.4, 6.6], "bonds_at_the_saddle": "C–C 2.04 Å", "log10_prefactor": 14.2}, {"step": "CC(O)CHCO* → OCCHCO* + C*", "times": "3", "rev-vdW-DF2": [-0.1, 0.62, 6.8, 7.9, 8.6], "r²SCAN+rVV10": [0.21, 0.81, 4.8, 6.2, 7.2], "optB88-vdW": [-0.12, 0.62, 6.8, 7.9, 8.6], "RPBE": [0.04, 0.74, 5.5, 6.8, 7.7], "bonds_at_the_saddle": "C–C 1.92 Å", "log10_prefactor": 13.3}, {"step": "OCCHCO* → CHCO* + CO*", "times": "3", "rev-vdW-DF2": [-0.78, 0.45, 9.2, 10.0, 10.6], "r²SCAN+rVV10": [-0.72, 0.51, 8.6, 9.5, 10.1], "optB88-vdW": [-0.73, 0.47, 8.9, 9.8, 10.4], "RPBE": [-0.91, 0.27, 11.1, 11.5, 11.9], "bonds_at_the_saddle": "C–C 1.73 Å", "log10_prefactor": 13.9}, {"step": "CHCO* → CO* + CH*", "times": "3", "rev-vdW-DF2": [-0.47, 0.44, 8.9, 9.7, 10.2], "r²SCAN+rVV10": [-0.01, 0.66, 6.5, 7.7, 8.5], "optB88-vdW": [-0.53, 0.42, 9.1, 9.8, 10.3], "RPBE": [-0.51, 0.37, 9.6, 10.3, 10.7], "bonds_at_the_saddle": "C–C 1.76 Å", "log10_prefactor": 13.5}, {"step": "CO* → CO(g)", "times": "6", "rev-vdW-DF2": [1.79, 1.79, -2.8, 0.4, 2.6], "r²SCAN+rVV10": [1.69, 1.69, -1.8, 1.2, 3.3], "optB88-vdW": [1.71, 1.71, -2.0, 1.0, 3.2], "RPBE": [1.22, 1.22, 3.2, 5.3, 6.8], "log10_prefactor": 16.1}, {"step": "CH2* → CH* + H*", "times": "3", "rev-vdW-DF2": [-0.38, 0.19, 11.6, 11.9, 12.1], "r²SCAN+rVV10": [-0.24, 0.37, 9.7, 10.3, 10.7], "optB88-vdW": [-0.37, 0.22, 11.3, 11.6, 11.8], "RPBE": [-0.31, 0.25, 11.0, 11.4, 11.6], "bonds_at_the_saddle": "C–H 1.58 Å", "log10_prefactor": 13.5}, {"step": "CH* → C* + H*", "times": "6", "rev-vdW-DF2": [0.28, 1.03, 3.3, 5.1, 6.3], "r²SCAN+rVV10": [0.4, 1.22, 1.3, 3.4, 4.9], "optB88-vdW": [0.33, 1.09, 2.7, 4.5, 5.9], "RPBE": [0.44, 1.2, 1.6, 3.6, 5.1], "bonds_at_the_saddle": "C–H 1.66 Å", "log10_prefactor": 14.2}, {"step": "2 H* → H2*, with no saddle by assumption", "times": "21/2", "note": "Many starts of H2* fell apart as they relaxed on the learned potential PET-MAD, so the simulation lets it split and rejoin with no saddle, beside any path that has one. DFT didn't test that.", "reaction_energy_eV": {"rev-vdW-DF2": 0.81, "r²SCAN+rVV10": 0.94, "optB88-vdW": 0.78, "RPBE": 0.78}}, {"step": "H2* → H2(g)", "times": "21/2", "rev-vdW-DF2": [0.29, 0.29, 11.6, 12.0, 12.3], "r²SCAN+rVV10": [0.34, 0.34, 11.0, 11.6, 11.9], "optB88-vdW": [0.22, 0.22, 12.4, 12.7, 12.9], "RPBE": [0.02, 0.02, 13.0, 13.1, 13.1], "log10_prefactor": 14.6}, {"step": "Co* → Co(s)", "reaction_energy_eV": {"rev-vdW-DF2": -1.03, "r²SCAN+rVV10": -0.95, "optB88-vdW": -0.98, "RPBE": -0.94}}]}, {"dose": "NH3", "sum": "9 NH3(g) + 9 C* → 9 HCN(g) + 9 H2(g)", "steps": [{"step": "NH3(g) → NH3*", "times": "9", "rev-vdW-DF2": [-0.91, 0.0, 5.3, 5.2, 5.2], "r²SCAN+rVV10": [-0.98, 0.0, 5.3, 5.2, 5.2], "optB88-vdW": [-0.9, 0.0, 5.3, 5.2, 5.2], "RPBE": [-0.41, 0.0, 5.3, 5.2, 5.2]}, {"step": "NH3* → NH2* + H*", "times": "9", "rev-vdW-DF2": [-0.07, 1.14, 2.2, 4.0, 5.3], "r²SCAN+rVV10": [-0.19, 1.14, 2.2, 4.0, 5.3], "optB88-vdW": [-0.04, 1.2, 1.5, 3.5, 4.8], "RPBE": [0.12, 1.34, 0.1, 2.3, 3.8], "bonds_at_the_saddle": "N–H 1.46 Å", "log10_prefactor": 14.0}, {"step": "NH2* → NH* + H*", "times": "9", "rev-vdW-DF2": [-0.47, 0.68, 7.5, 8.5, 9.1], "r²SCAN+rVV10": [-0.31, 0.76, 6.7, 7.8, 8.5], "optB88-vdW": [-0.42, 0.76, 6.6, 7.7, 8.5], "RPBE": [-0.29, 0.81, 6.1, 7.3, 8.1], "bonds_at_the_saddle": "N–H 1.35 Å", "log10_prefactor": 14.4}, {"step": "NH* → H* + N*", "times": "9", "rev-vdW-DF2": [0.06, 1.19, 2.1, 4.1, 5.5], "r²SCAN+rVV10": [0.38, 1.5, -1.3, 1.3, 3.1], "optB88-vdW": [0.1, 1.23, 1.6, 3.6, 5.1], "RPBE": [0.2, 1.3, 0.8, 3.0, 4.6], "bonds_at_the_saddle": "N–H 1.49 Å", "log10_prefactor": 14.5}, {"step": "C* + N* → CN*", "times": "9", "rev-vdW-DF2": [-0.22, 1.63, -3.7, -0.7, 1.4], "r²SCAN+rVV10": [-1.23, 1.17, 1.2, 3.4, 4.9], "optB88-vdW": [-0.25, 1.64, -3.8, -0.8, 1.4], "RPBE": [-0.56, 1.47, -2.0, 0.7, 2.6], "bonds_at_the_saddle": "C–N 1.82 Å", "log10_prefactor": 13.6}, {"step": "CN* + H* → HCN*", "times": "9", "rev-vdW-DF2": [-0.03, 0.89, 4.2, 5.9, 7.0], "r²SCAN+rVV10": [0.04, 1.07, 2.4, 4.3, 5.7], "optB88-vdW": [-0.03, 0.91, 4.0, 5.7, 6.9], "RPBE": [-0.04, 0.91, 4.0, 5.7, 6.9], "bonds_at_the_saddle": "C–H 1.60 Å", "log10_prefactor": 13.7}, {"step": "HCN* → HCN(g)", "times": "9", "rev-vdW-DF2": [1.91, 1.91, -3.1, 0.4, 2.8], "r²SCAN+rVV10": [2.08, 2.08, -4.9, -1.1, 1.5], "optB88-vdW": [1.76, 1.76, -1.4, 1.7, 3.9], "RPBE": [1.01, 1.01, 6.5, 8.3, 9.5], "log10_prefactor": 17.2}, {"step": "2 H* → H2*, with no saddle by assumption", "times": "9", "values": "as above"}, {"step": "H2* → H2(g)", "times": "9", "values": "as above"}]}]}, "competing_reactions": {"fastest_steps_of_each_reactant_and_ligand": {"Co(acac)3*": [{"step": "Co(acac)3* → Co(CH3C(O)CHC(CH2)O)(acac)2* + H*, with no saddle by assumption", "note": "Many starts of Co(acac)3* fell apart as they relaxed on the learned potential PET-MAD, so the simulation lets it split and rejoin with no saddle, beside any path that has one. DFT didn't test that.", "reaction_energy_eV": {"rev-vdW-DF2": -0.24, "r²SCAN+rVV10": -0.44, "optB88-vdW": -0.18, "RPBE": -0.1}}, {"step": "Co(acac)3* → Co(acac)2* + acac*", "values": "as above"}, {"step": "Co(acac)3* → Co(CH3C(O)CHC(CH2)O)(acac)2* + H*", "rev-vdW-DF2": [-0.24, 0.61, 7.1, 8.0, 8.7], "r²SCAN+rVV10": [-0.44, 0.97, 3.2, 4.8, 6.0], "optB88-vdW": [-0.18, 0.68, 6.4, 7.5, 8.2], "RPBE": [-0.1, 0.85, 4.5, 5.9, 6.9], "bonds_at_the_saddle": "C–H 1.46 Å", "log10_prefactor": 13.4}, {"step": "Co(acac)3* → Co(acac)3(g)", "rev-vdW-DF2": [2.61, 2.61, -7.3, -2.3, 1.2], "r²SCAN+rVV10": [3.41, 3.41, -15.9, -9.4, -4.8], "optB88-vdW": [2.55, 2.55, -6.7, -1.8, 1.6], "RPBE": [-1.96, 0.0, 13.0, 13.1, 13.1], "log10_prefactor": 20.6}], "NH3*": [{"step": "NH3* → NH3(g)", "rev-vdW-DF2": [0.91, 0.91, 6.7, 8.2, 9.2], "r²SCAN+rVV10": [0.98, 0.98, 6.0, 7.6, 8.7], "optB88-vdW": [0.9, 0.9, 6.8, 8.2, 9.2], "RPBE": [0.41, 0.41, 12.1, 12.6, 12.9], "log10_prefactor": 16.2}, {"step": "NH3* + O* → NH2* + OH*", "rev-vdW-DF2": [0.24, 0.91, 4.0, 5.5, 6.6], "r²SCAN+rVV10": [-0.07, 0.7, 6.2, 7.4, 8.2], "optB88-vdW": [0.25, 0.9, 4.1, 5.6, 6.7], "RPBE": [0.37, 0.96, 3.4, 5.1, 6.2], "bonds_at_the_saddle": "N–H 2.04 Å, H–O 1.00 Å", "log10_prefactor": 13.5}, {"step": "acac* + NH3* → Hacac* + NH2*", "rev-vdW-DF2": [0.62, 1.02, 3.1, 4.7, 5.9], "r²SCAN+rVV10": [0.78, 1.3, 0.2, 2.3, 3.8], "optB88-vdW": [0.64, 1.07, 2.6, 4.3, 5.5], "RPBE": [0.73, 1.25, 0.6, 2.7, 4.1], "bonds_at_the_saddle": "N–H 1.43 Å, O–H 1.13 Å", "log10_prefactor": 13.7}, {"step": "NH3* → NH2* + H*", "values": "as above"}], "acac*": [{"step": "acac* → CH3C(O)CHC(CH2)O* + H*", "values": "as above"}, {"step": "acac* + NH3* → Hacac* + NH2*", "values": "as above"}]}, "the_precursor_alone": {"about": "One dose and purge of the precursor on the clean face at 400 °C, in rev-vdW-DF2's simulation.", "gases_given_off_less_taken_up_per_nm2": {"H2(g)": 14, "CO(g)": 7.7, "Co(acac)3(g)": -1.3, "CO2(g)": 0.089}, "left_on_each_nm2": {"C*": 12, "C2*": 0.11}, "one_of_its_routes": "Co(acac)3(g) → Co(s) + 6 CO(g) + 21/2 H2(g) + 9 C*", "steps": [{"step": "Co(acac)3(g) → Co(acac)3*", "values": "as above"}, {"step": "Co(acac)3* → Co(acac)2* + acac*", "values": "as above"}, {"step": "Co(acac)2* → Co(CH3C(O)CHC(CH2)O)(acac)* + H*", "values": "as above"}, {"step": "Co(CH3C(O)CHC(CH2)O)(acac)* → Co(acac)* + CH3C(O)CHC(CH2)O*", "values": "as above"}, {"step": "Co(acac)* → Co(CH3C(O)CHC(CH2)O)* + H*", "values": "as above"}, {"step": "Co(CH3C(O)CHC(CH2)O)* → Co* + CH3C(O)CHC(CH2)O*", "values": "as above"}, {"step": "acac* → CH3C(O)CHC(CH2)O* + H*", "values": "as above"}, {"step": "CH3C(O)CHC(CH2)O* → CH2C(O)CHC(CH2)O* + H*", "times": "3", "values": "as above"}, {"step": "CH2C(O)CHC(CH2)O* → CH2C(O)CHC(CH)O* + H*", "times": "3", "values": "as above"}, {"step": "CH2C(O)CHC(CH)O* → CH2C(O)CHC(C)O* + H*", "times": "3", "values": "as above"}, {"step": "CH2C(O)CHC(C)O* → CC(O)CHCO* + CH2*", "times": "3", "values": "as above"}, {"step": "CC(O)CHCO* → OCCHCO* + C*", "times": "3", "values": "as above"}, {"step": "OCCHCO* → CHCO* + CO*", "times": "3", "values": "as above"}, {"step": "CHCO* → CO* + CH*", "times": "3", "values": "as above"}, {"step": "CO* → CO(g)", "times": "6", "values": "as above"}, {"step": "CH2* → CH* + H*", "times": "3", "values": "as above"}, {"step": "CH* → C* + H*", "times": "6", "values": "as above"}, {"step": "2 H* → H2*, with no saddle by assumption", "times": "21/2", "values": "as above"}, {"step": "H2* → H2(g)", "times": "21/2", "values": "as above"}, {"step": "Co* → Co(s)", "values": "as above"}]}, "by_thermodynamics": {"about": "Each reactant's most favourable overall reaction by itself or with the film, whatever its rate, among the calculated solids and this network's gases, by rev-vdW-DF2's free energy at 300 °C.", "Co(acac)3": {"reaction": "Co(acac)3(g) → Co(s) + 27/4 C(s) + 3 CO2(g) + 21/4 CH4(g)", "electronic energy, and free energy at 200, 300 and 400 °C with each gas at 1 bar, in eV": {"rev-vdW-DF2": [-3.37, -8.51, -9.47, -10.42], "r²SCAN+rVV10": [-2.88, -8.03, -8.99, -9.93], "optB88-vdW": [-3.19, -8.34, -9.3, -10.24], "RPBE": [-4.44, -9.58, -10.55, -11.49]}, "agreement": "The functionals agree on the sign at 300 °C, where they differ by up to 1.56 eV, or 16% of its mean size."}, "NH3": {"reaction": "NH3(g) → 3/2 H2(g) + 1/2 N2(g)", "electronic energy, and free energy at 200, 300 and 400 °C with each gas at 1 bar, in eV": {"rev-vdW-DF2": [0.84, -0.01, -0.12, -0.24], "r²SCAN+rVV10": [0.99, 0.14, 0.03, -0.09], "optB88-vdW": [0.77, -0.08, -0.19, -0.31], "RPBE": [0.8, -0.05, -0.16, -0.28]}, "agreement": "The functionals disagree on the sign at 300 °C, where they differ by up to 0.22 eV, or 176% of its mean size."}}, "decomposition_in_the_gas": {"method": "Single points in Gaussian bases in our DFT code, on PBE0-D3(BJ) structures, for the single steps that a search with the learned potential OrbMol-v2 found likeliest. Saddles have transition-state theory's rates, and bonds that break without one a ceiling, from rejoining at every collision. The rates are for 10 Pa of the vapour in 100 Pa of N2, and are forward ones alone, so less is lost where the products rejoin. Surfaces, chains and routes of several steps aren't counted, and can be far faster. Against 5 measured rates of silanes' and aluminium alkyls' eliminations at high pressure, the rates were off by a mean factor of 18.1 in ωB97M-V, 19.8 in PBE0-D3(BJ) and 86.0 in r²SCAN-D4. As free-energy barriers, in ωB97M-V, 8 differences between them of over 0.2 eV (0.68 on average) were 29% off, and 100% had the right sign. So ωB97M-V missed our pass mark (tenfold, with differences under 50% off and 85% right in sign). No transition metal's rate was checked, nor the slowing at low pressure. These rates aren't in the simulation.", "Co(acac)3": {"fastest_at_400_°C": "Co(acac)3 → Co(acac)2 + acac", "doubts": ["Some of these results are doubtful; see the notes after them."], "log10 of a ceiling on the calculated channels' forward rate per second at 200, 300 and 400 °C": {"ωB97M-V": [3.7, 6.5, 6.8], "PBE0-D3(BJ)": [6.1, 6.8, 6.8], "r²SCAN-D4": [-4.1, 0.7, 4.1], "ωB97M(2)": [-4.9, 0.1, 3.5]}, "notes_on_the_results": {"doubts": ["The fastest channel, Co(acac)3 → Co(acac)2 + acac, needs a change of spin, so its real rate may be lower by many powers of ten."]}}, "NH3": {"fastest_at_400_°C": "NH3 → NH2 + H", "log10 of a ceiling on the calculated channels' forward rate per second at 200, 300 and 400 °C": {"ωB97M-V": [-38.2, -29.6, -23.6], "PBE0-D3(BJ)": [-36.8, -28.6, -22.7], "r²SCAN-D4": [-36.3, -28.1, -22.3], "ωB97M(2)": [-38.4, -29.8, -23.8], "CCSD(T)": [-37.9, -29.4, -23.5]}}}}, "simulated_growth": {"about": "Simulated every 25 °C. Growth is the metal's atoms a nm² in the last cycle, and counts from 0.15. It's unlimited, as in chemical vapour deposition, if it's over 30 or if a dose of the precursor by itself still deposits over a quarter as much after 200 to 1,900 s of it, on the shared steps, which lack any traps or routes that this cycle's add. That deposit may then still be changing, by tenfold or more. What one reactant deposits otherwise is named at about that share, and etching is a net loss of the metal. Such rates assume an endless supply of gas. Self-limited growth needn't be saturated, since the cycle may clear the residues that stop a reactant by itself. A window is where growth is self-limited, the metal's share of the deposit is within 9 at.% of the film's, the precursor doesn't go on depositing with its residues, and no foreign solid is named. One is named only if it's favoured at the end of every dose (in unlimited growth, of the precursor's), among the elements and the incomplete set of compounds, nearly all binary, that were calculated. The face also has to hold over one atom a nm² of each of its foreign elements, even if only in whole ligands, so a solid may be favoured within a window too. Of several, the one that gains most for each of its atoms is named, though another may be more stable. Where the cycles swing, and no solid passes that test in all of them, one that passes it in over half of them is named. All four functionals put every checked deposition from a halide, a carbonyl or RuO4 too far uphill, by about half of its enthalpy's mean size, so a lack of growth, or etching, may be false even where they agree.", "doubt": "With no Hubbard U, rev-vdW-DF2 forms CoO from its elements with a static energy of -1.58 eV, 32% less in size than r²SCAN+rVV10's -2.33, so it may miss an oxide. As the precursor lands, a ligand already lets go of much of its hold on the metal, so its binding includes that, and its first barriers aren't those of the whole molecule. Whether a search finds such a form is partly chance, and can make similar precursors' binding differ by over 2 eV. The precursor's carbon has no sink in the model's main runs, so any that stays shuts the face, and limits the growth by assumption. A lack of deposition by the precursor alone, or a window's upper end, is therefore no sign that it's stable. In the other limit, if its carbon can also become graphite with no barrier, which may be too easy, the precursor alone first goes on depositing at 175 °C in rev-vdW-DF2. Only bare C atoms and chains become graphite, so any other fragments can jam the face, and delay that by over 100 K. At 325 °C in r²SCAN+rVV10 the cycles don't settle, but swing, and their mean is given. Such swings need the model's uniform layer, and may not be real. Near or below the simulated amounts of C*, DFT's layers rebuild the face or react, so their saturation is unsure, and a real face may go on reacting.", "rev-vdW-DF2": {"outcomes": {"50 to 250 °C": "no growth of Co, with solid C favoured", "275 to 350 °C": "self-limited growth, with solid C favoured", "375 °C": "self-limited growth", "400 °C": "self-limited growth, with solid C favoured", "425 to 650 °C": "self-limited growth"}, "°C": [100, 150, 200, 250, 300, 350, 400], "Co in a cycle": [0, 0, 0, 0.056, 0.4, 1.4, 1.4], "Co from the precursor alone, with no sink for its carbon": [0, 0.0053, 0, 0, 0, 0, 0], "Co from the precursor alone, if its residues can form solids, and its carbon graphite, with no barrier": [0, 0.031, 1.4, 28, 280, 1900, 8900], "C left in broken ligands by its first dose": [12, 11, 11, 14, 13, 12, 12], "at_250_°C_where_the_cycles_give_no_growth": {"left_on_each_nm2": {"C*": 13, "N*": 7.2, "CN*": 0.18}, "most_limiting_step": "C* + N* → CN*, in the dose and purge of NH3. Its barrier on the bare face is 1.63 eV. Made ten times faster both ways, it raises the growth a few cycles later from 0.056 to 0.21, the most of 26 tried that pile up no residue. Over the last 20 of 200 more cycles the mean growth is 0.21 with that haste, and 0.056 without."}}, "r²SCAN+rVV10": {"outcomes": {"50 to 325 °C": "no growth of Co, with solid C favoured", "350 to 375 °C": "self-limited growth, with solid C favoured", "400 to 650 °C": "self-limited growth"}, "°C": [100, 150, 200, 250, 300, 350, 400], "Co in a cycle": [0, 0, 0, 0, 0.025, 0.34, 0.7], "Co from the precursor alone, with no sink for its carbon": [0.014, 0.0075, 0, 0, 0, 0, 0], "Co from the precursor alone, if its residues can form solids, and its carbon graphite, with no barrier": [0.014, 0.025, 0.29, 2.1, 17, 21, 8.3], "where_the_layer_swings_from_cycle_to_cycle_so_that_the_last_ones'_mean_is_given": "325 °C", "C left in broken ligands by its first dose": [5.4, 10, 12, 12, 11, 10, 9.0], "at_325_°C_where_the_cycles_give_no_growth": {"left_on_each_nm2": {"C2*": 3.5, "N*": 2.2, "O*": 0.56, "CHCC*": 0.36}}}, "optB88-vdW": {"outcomes": {"50 to 250 °C": "no growth of Co, with solid C favoured", "275 to 350 °C": "self-limited growth, with solid C favoured", "375 to 650 °C": "self-limited growth"}, "°C": [100, 150, 200, 250, 300, 350, 400], "Co in a cycle": [0, 0, 0, 0.06, 0.57, 1.1, 1.4], "Co from the precursor alone, with no sink for its carbon": [0, 0, 0, 0, 0, 0, 0], "Co from the precursor alone, if its residues can form solids, and its carbon graphite, with no barrier": [0.0068, 0.15, 5.7, 88, 420, 65, 2.2], "C left in broken ligands by its first dose": [11, 11, 12, 12, 11, 10, 12], "at_250_°C_where_the_cycles_give_no_growth": {"left_on_each_nm2": {"C*": 11, "N*": 7.3, "O*": 0.2, "C2*": 0.082}, "most_limiting_step": "C* + N* → CN*, in the dose and purge of NH3. Its barrier on the bare face is 1.64 eV. Made ten times faster both ways, it raises the growth a few cycles later from 0.06 to 0.23, the most of 32 tried that pile up no residue. Over the last 20 of 200 more cycles the mean growth is 0.24 with that haste, and 0.061 without."}}, "RPBE": {"outcomes": {"50 to 650 °C": "no growth of Co"}, "°C": [100, 150, 200, 250, 300, 350, 400], "Co in a cycle": [0, 0, 0, 0, 0, 0, 0], "Co from the precursor alone, with no sink for its carbon": [0, 0, 0, 0, 0, 0, 0], "Co from the precursor alone, if its residues can form solids, and its carbon graphite, with no barrier": [0, 0, 0, 0, 0, 0, 0], "C left in broken ligands by its first dose": [0, 0, 0, 0, 0, 0, 0], "at_400_°C_where_the_cycles_give_no_growth": {"left_on_each_nm2": {"N*": 0.43}}}, "rev-vdW-DF2, if every adsorbate crowds every other": {"50 to 275 °C": "no growth of Co, with solid C favoured", "300 to 325 °C": "no growth of Co", "350 to 650 °C": "self-limited growth"}}, "one_simulated_cycle": {"about": "Cycle 7 of rev-vdW-DF2's simulation at 375 °C, on each nm². Only the largest amounts are given.", "doses": [{"dose": "Co(acac)3", "gases_given_off_less_taken_up": {"H2(g)": 12, "CO(g)": 8.0, "HCN(g)": 3.5, "Co(acac)3(g)": -1.3, "CO2(g)": 0.038, "N2(g)": 0.01}, "left_after_its_purge": {"C*": 12, "N*": 4.4, "CN*": 0.14, "C2*": 0.086}}, {"dose": "NH3", "gases_given_off_less_taken_up": {"H2(g)": 33, "NH3(g)": -25, "HCN(g)": 8.6, "N2(g)": 6.4}, "left_after_its_purge": {"N*": 4.7, "CN*": 3.3, "C*": 0.086}}]}, "simulated_window_up_to_400_°C": {"rev-vdW-DF2": "375 °C", "r²SCAN+rVV10": "400 °C", "optB88-vdW": "375 to 400 °C", "RPBE": "none", "agreement": "The functionals disagree on whether there is one.", "rev-vdW-DF2, if every adsorbate crowds every other": "350 to 400 °C", "what the precursor's own deposition leaves of each window if its carbon can also become graphite with no barrier": {"rev-vdW-DF2": "none", "r²SCAN+rVV10": "none", "optB88-vdW": "none"}, "caveat": "Within rev-vdW-DF2's window, a long dose of the precursor by itself favours solid C. It might go on decomposing on that solid, which the model can't show, so a real window may end far lower.", "solids_within_a_cycle": "At 375 °C rev-vdW-DF2 favours solid C after Co(acac)3, by 0.74 eV an atom. The model keeps such atoms on top, for another dose to remove, so a real film may be less pure, or that solid.", "self-limited growth, without the window's other conditions": {"rev-vdW-DF2": "275 to 400 °C", "r²SCAN+rVV10": "350 to 400 °C", "optB88-vdW": "275 to 400 °C", "RPBE": "none"}}}